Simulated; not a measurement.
{"material": "amorphous SiO₂/largely crystalline HfO₂ with an oxide layer of 50% Sr and 50% Ti", "family": "dipole layers between amorphous silica and largely crystalline hafnia", "design": {"dopant": "Sr", "codopant": "Ti", "share": 50}, "added_cations_1e14_per_cm2": {"Sr": 3.63, "Ti": 3.63}, "method": "Learned potentials made this structure. NEP89 quenched the two films, and PET-MAD relaxed them, and then, with every mass set to 25 u, melted the middle of the stack at 5000 K, held it at 3200 K for 4.5 ps, cooled it to 1400 K in 9 ps and then to 100 K, and relaxed it. r²SCAN at 500 eV (PAW, Γ point, dipole correction) then relaxed it for up to 12 steps, towards 0.12 eV/Å. Atoms tagged 0 stayed where the potentials put them, and those tagged 2 moved as one body. The undoped stacks' and crystalline oxides' values were calculated beforehand in the DFT code, with the same PAW files. A threshold shift is the vacuum step of a blank, which is the same stack with a layer of HfO₂, less this stack's.", "check_against_measurements": "This method missed its check: for six elements, differences between mean shifts were 0.32 V off, where 0.25 was allowed and predicting no change gives 0.44. That supports a large change's direction, and not its size. The other quantities are unchecked. Measured with Sr alone, in other stacks: the most negative of five caps of unknown dose (Kirsch et al., Applied Physics Letters, 2008), whose shifts were 0.25 to 0.6 V in size (Sivasubramani et al., VLSI Symposium 2007). Measured with Ti alone, in other stacks: about +0.25 V for 1 nm of its oxide (Maeng et al., Applied Physics Letters 96, 082905, 2010).", "limits": "There is no silicon channel, gate metal or fixed charge, and the layer was put at the interface by hand. The potentials have no explicit long-range electrostatics. PET-MAD's energies favour large dipoles more than r²SCAN's do, so it probably exaggerates differences between layers. The slab's free faces can set its gap. The melt's height is fixed by an assumed volume for each oxide, which the added thickness mostly repeats.", "note": "This is one small glass. Its step scatters from glass to glass by 0.6 to 1.2 V, depending on the layer, so only the mean of many is a prediction. A state's shares are as the DFT code divides it among the atoms, and another division would give other shares.", "zero_of_the_shifts": "The blank only adds HfO₂ to HfO₂, which should shift nothing, yet its vacuum step lies 0.26 ± 0.05 V from that of the stack with no layer, for an unknown cause. So the zero of these shifts is unsure by about that much, and those from the blank were mostly more negative than the measured ones.", "threshold_shift_of_all_cells_V": {"mean": -0.597, "standard_error": 0.075, "cells": 128, "mean_from_the_stack_with_no_layer": -0.332}, "r2SCAN": {"vacuum_step_hafnia_less_silica_eV": -1.157, "slab_gap_eV": 3.606, "highest_filled_state_shares": {"Si": 0.04, "O": 0.95, "Hf": 0.0, "Ti": 0.01, "Sr": 0.01}, "lowest_empty_state_shares": {"Si": 0.0, "O": 0.22, "Hf": 0.02, "Ti": 0.76, "Sr": 0.0}, "threshold_shift_V": -0.76, "largest_force_left_eV_per_angstrom": 0.095, "dopants": {"Sr": {"effective_coordination_number": 6.13, "oxygen_bond_angstrom": 2.563, "share_of_its_oxygens_on_Si": 0.5, "share_of_its_oxygens_on_Hf": 0.45}, "Ti": {"effective_coordination_number": 4.73, "oxygen_bond_angstrom": 1.891, "share_of_its_oxygens_on_Si": 0.12, "share_of_its_oxygens_on_Hf": 0.62}}, "Si_O_Si_bridges": 43, "oxygens_on_one_Si": 9, "O_O_bonds": 0}, "structure_from_the_learned_potentials": {"cell_angstrom": [10.5, 10.5, 29.0], "elements": "Si Si O O Si O Si O O O O O Si O O O Si O O O O Si O O Si O O O O O Si O O O O O O Si O O Si O O O Si O O O O O O Si O Si O O O Si O Si Si O Si Si Si Si Si O Si O Si O O O O Hf O Hf O O Hf O O Hf Hf Hf O Hf Hf O Hf O O O O O O O O Hf Hf O O O Hf Hf O Hf O O O O O Hf O O Hf Hf O O O Hf O O O O O Hf O O O Hf Hf O O O O Hf Hf Hf O O O O Ti Ti Sr O O O O Sr Ti O O O Sr O Sr O O Ti O O", "tags": "11101100101010010100111100111001100011101110011100100000011110100000011022212222111112112111122221212221221222112112221111211121112221221121212111111111111111111111", "positions_angstrom": [[1.599, 5.375, 11.147], [9.248, 2.947, 11.77], [9.683, 7.99, 9.821], [8.092, 8.083, 7.865], [0.308, 3.057, 9.216], [8.5, 8.463, 13.798], [3.524, 4.917, 7.89], [3.116, 3.634, 6.946], [1.525, 9.389, 10.055], [4.098, 6.416, 5.398], [4.563, 3.096, 11.526], [0.769, 2.7, 5.969], [0.588, 8.183, 10.641], [2.774, 8.664, 6.368], [2.64, 6.227, 7.531], [7.634, 1.333, 9.805], [5.498, 5.743, 6.03], [0.976, 4.386, 9.964], [1.29, 6.825, 5.442], [4.812, 10.078, 5.962], [4.101, 8.649, 10.537], [4.472, 4.541, 10.716], [1.411, 6.814, 10.452], [3.367, 0.7, 10.764], [6.309, 0.128, 6.156], [5.06, 5.32, 7.537], [5.078, 7.124, 12.679], [3.264, 5.3, 11.536], [3.66, 4.352, 9.361], [6.863, 2.955, 7.6], [2.055, 2.389, 6.925], [5.168, 1.997, 9.34], [2.489, 8.175, 12.486], [10.346, 6.828, 7.784], [1.585, 2.335, 8.483], [8.13, 5.674, 8.878], [2.652, 9.553, 14.952], [7.453, 0.651, 11.285], [5.855, 0.764, 11.618], [6.619, 6.899, 5.974], [6.119, 1.222, 15.832], [10.118, 2.362, 10.51], [7.979, 6.878, 11.457], [3.594, 10.123, 8.397], [2.75, 7.057, 6.137], [8.368, 4.231, 11.207], [5.973, 5.174, 10.6], [7.932, 9.62, 11.468], [6.418, 1.572, 5.397], [9.166, 7.465, 5.542], [8.273, 1.69, 12.245], [3.431, 10.082, 6.791], [10.021, 4.987, 6.032], [7.791, 7.989, 6.257], [2.642, 0.963, 6.427], [6.151, 4.342, 5.423], [6.517, 0.387, 7.741], [3.932, 7.886, 11.99], [10.283, 8.372, 12.073], [3.106, 9.804, 9.926], [4.702, 1.599, 10.838], [9.66, 3.036, 7.952], [7.602, 5.523, 10.562], [9.029, 7.041, 8.704], [10.364, 6.546, 6.172], [6.956, 3.012, 5.966], [6.589, 1.735, 8.627], [8.534, 3.008, 5.57], [9.867, 3.431, 6.378], [10.014, 3.227, 13.159], [8.598, 8.291, 12.19], [7.341, 9.453, 5.704], [5.738, 7.336, 23.597], [8.13, 9.085, 21.59], [2.93, 0.335, 23.544], [5.079, 3.849, 18.112], [5.409, 2.086, 21.786], [9.547, 0.332, 22.075], [5.737, 0.336, 23.597], [2.881, 9.086, 21.587], [0.084, 7.118, 17.958], [9.094, 2.156, 17.819], [9.232, 3.779, 19.912], [2.496, 2.029, 19.521], [0.038, 3.756, 17.961], [6.882, 9.085, 23.174], [0.261, 3.651, 15.815], [7.894, 2.085, 19.45], [4.296, 7.336, 22.07], [2.341, 5.451, 14.835], [2.349, 9.07, 19.547], [2.343, 2.898, 13.959], [4.636, 7.199, 16.244], [5.409, 5.585, 21.785], [2.88, 2.086, 21.588], [0.488, 0.332, 23.6], [2.88, 5.589, 21.588], [1.158, 1.928, 17.846], [8.178, 3.836, 23.549], [7.91, 5.502, 19.411], [1.633, 5.582, 23.175], [5.737, 3.836, 23.599], [0.158, 9.084, 21.787], [1.362, 0.354, 19.784], [6.883, 5.585, 23.175], [1.633, 2.083, 23.175], [9.872, 7.626, 16.162], [6.882, 2.084, 23.175], [0.488, 3.833, 23.603], [2.928, 3.835, 23.543], [6.694, 3.679, 19.45], [3.915, 5.69, 18.233], [8.13, 2.086, 21.591], [8.812, 9.277, 15.713], [1.358, 5.428, 17.716], [2.93, 7.336, 23.546], [9.546, 7.333, 22.075], [4.297, 3.836, 22.071], [3.964, 3.826, 19.916], [9.258, 5.406, 17.911], [6.296, 1.909, 17.401], [2.467, 5.487, 19.575], [0.158, 5.583, 21.788], [3.937, 0.341, 19.996], [2.211, 7.541, 16.589], [9.209, 7.36, 19.674], [0.157, 2.084, 21.79], [5.066, 0.322, 18.308], [1.37, 3.766, 19.617], [4.33, 4.288, 16.276], [0.49, 7.333, 23.6], [1.634, 9.082, 23.174], [9.546, 3.833, 22.076], [1.448, 7.204, 19.682], [8.179, 7.336, 23.55], [8.179, 0.334, 23.548], [5.963, 8.9, 18.154], [7.69, 9.059, 19.478], [4.297, 0.337, 22.072], [10.346, 0.328, 18.181], [5.408, 9.086, 21.784], [9.203, 0.339, 19.908], [8.13, 5.587, 21.59], [0.914, 5.301, 12.59], [3.227, 5.924, 16.389], [5.354, 7.152, 18.526], [1.065, 7.626, 14.233], [3.368, 9.611, 17.872], [6.671, 0.411, 19.602], [8.632, 9.455, 17.77], [6.369, 5.628, 17.994], [4.564, 4.144, 13.928], [3.574, 8.802, 16.183], [3.847, 2.075, 18.026], [0.736, 9.055, 18.204], [4.04, 7.502, 19.892], [8.829, 2.243, 15.076], [6.708, 7.232, 19.829], [2.394, 1.338, 15.799], [4.832, 0.244, 16.136], [10.199, 0.152, 15.943], [1.092, 4.074, 14.152], [7.388, 0.245, 15.538], [6.103, 2.406, 14.778]]}, "structure_after_r2SCAN": {"cell_angstrom": [10.5, 10.5, 29.0], "elements": "Si Si O O Si O Si O O O O O Si O O O Si O O O O Si O O Si O O O O O Si O O O O O O Si O O Si O O O Si O O O O O O Si O Si O O O Si O Si Si O Si Si Si Si Si O Si O Si O O O O Hf O Hf O O Hf O O Hf Hf Hf O Hf Hf O Hf O O O O O O O O Hf Hf O O O Hf Hf O Hf O O O O O Hf O O Hf Hf O O O Hf O O O O O Hf O O O Hf Hf O O O O Hf Hf Hf O O O O Ti Ti Sr O O O O Sr Ti O O O Sr O Sr O O Ti O O", "tags": "11101100101010010100111100111001100011101110011100100000011110100000011022212222111112112111122221212221221222112112221111211121112221221121212111111111111111111111", "positions_angstrom": [[1.486, 5.41, 11.05], [9.125, 2.918, 11.675], [9.657, 8.015, 9.802], [8.092, 8.083, 7.865], [0.296, 3.058, 9.188], [8.264, 8.478, 13.637], [3.524, 4.917, 7.89], [3.116, 3.634, 6.946], [1.484, 9.446, 10.049], [4.098, 6.416, 5.398], [4.512, 3.13, 11.534], [0.769, 2.7, 5.969], [0.562, 8.223, 10.632], [2.774, 8.664, 6.368], [2.64, 6.227, 7.531], [7.638, 1.35, 9.788], [5.498, 5.743, 6.03], [0.909, 4.436, 9.844], [1.29, 6.825, 5.442], [4.812, 10.078, 5.962], [4.017, 8.678, 10.603], [4.388, 4.558, 10.709], [1.373, 6.859, 10.356], [3.327, 0.746, 10.749], [6.309, 0.128, 6.156], [5.06, 5.32, 7.537], [4.847, 7.009, 12.699], [3.126, 5.281, 11.488], [3.619, 4.32, 9.342], [6.863, 2.955, 7.6], [2.055, 2.389, 6.925], [5.171, 2.017, 9.344], [2.292, 8.114, 12.459], [10.346, 6.828, 7.784], [1.585, 2.335, 8.483], [8.13, 5.674, 8.878], [2.209, 9.595, 14.832], [7.386, 0.623, 11.228], [5.808, 0.783, 11.597], [6.619, 6.899, 5.974], [5.747, 1.326, 15.698], [10.111, 2.376, 10.494], [7.902, 6.84, 11.382], [3.594, 10.123, 8.397], [2.75, 7.057, 6.137], [8.193, 4.148, 11.102], [5.871, 5.222, 10.548], [7.815, 9.578, 11.287], [6.418, 1.572, 5.397], [9.166, 7.465, 5.542], [8.236, 1.614, 12.206], [3.431, 10.082, 6.791], [10.021, 4.987, 6.032], [7.791, 7.989, 6.257], [2.642, 0.963, 6.427], [6.151, 4.342, 5.423], [6.517, 0.387, 7.741], [3.756, 7.857, 12.006], [10.166, 8.428, 12.014], [3.069, 9.844, 9.926], [4.664, 1.642, 10.836], [9.66, 3.036, 7.952], [7.511, 5.496, 10.49], [9.029, 7.041, 8.704], [10.364, 6.546, 6.172], [6.956, 3.012, 5.966], [6.589, 1.735, 8.627], [8.534, 3.008, 5.57], [9.867, 3.431, 6.378], [9.789, 3.292, 13.078], [8.478, 8.286, 12.052], [7.341, 9.453, 5.704], [5.19, 7.356, 23.417], [7.582, 9.105, 21.41], [2.382, 0.355, 23.364], [4.6, 3.884, 17.998], [4.861, 2.106, 21.606], [8.999, 0.352, 21.895], [5.189, 0.356, 23.417], [2.333, 9.106, 21.408], [-0.347, 7.129, 17.769], [8.66, 2.195, 17.631], [8.707, 3.798, 19.734], [2.021, 2.025, 19.341], [-0.396, 3.745, 17.754], [6.334, 9.105, 22.994], [-0.075, 3.67, 15.661], [7.394, 2.112, 19.244], [3.748, 7.356, 21.89], [1.877, 5.601, 14.725], [1.848, 9.092, 19.371], [2.111, 3.06, 13.814], [4.081, 7.188, 16.141], [4.861, 5.605, 21.605], [2.332, 2.106, 21.408], [-0.06, 0.352, 23.42], [2.332, 5.609, 21.408], [0.739, 1.924, 17.651], [7.63, 3.856, 23.369], [7.454, 5.527, 19.213], [1.085, 5.602, 22.995], [5.189, 3.856, 23.419], [-0.39, 9.104, 21.607], [0.856, 0.382, 19.626], [6.335, 5.605, 22.996], [1.085, 2.103, 22.995], [9.412, 7.672, 16.017], [6.334, 2.104, 22.996], [-0.06, 3.853, 23.423], [2.38, 3.855, 23.363], [6.192, 3.718, 19.308], [3.498, 5.704, 18.162], [7.582, 2.106, 21.411], [8.38, 9.342, 15.553], [0.98, 5.413, 17.506], [2.382, 7.356, 23.366], [8.998, 7.353, 21.896], [3.749, 3.856, 21.891], [3.444, 3.818, 19.758], [8.863, 5.417, 17.742], [5.922, 1.926, 17.304], [1.968, 5.467, 19.417], [-0.39, 5.603, 21.608], [3.431, 0.356, 19.815], [1.672, 7.605, 16.568], [8.701, 7.39, 19.465], [-0.391, 2.104, 21.61], [4.608, 0.358, 18.144], [0.863, 3.766, 19.433], [3.714, 4.285, 16.186], [-0.058, 7.353, 23.42], [1.086, 9.102, 22.994], [8.998, 3.853, 21.896], [0.97, 7.192, 19.497], [7.631, 7.356, 23.37], [7.631, 0.354, 23.368], [5.466, 8.923, 17.968], [7.199, 9.094, 19.291], [3.749, 0.357, 21.892], [9.882, 0.366, 18.02], [4.86, 9.106, 21.604], [8.69, 0.372, 19.722], [7.582, 5.607, 21.41], [0.678, 5.342, 12.418], [2.664, 5.912, 16.343], [4.884, 7.173, 18.374], [0.666, 7.736, 14.156], [2.84, 9.745, 17.69], [6.166, 0.427, 19.463], [8.118, 9.546, 17.577], [5.936, 5.657, 17.786], [4.307, 4.45, 13.903], [3.042, 8.801, 16.104], [3.428, 2.106, 17.876], [0.206, 9.075, 18.093], [3.547, 7.6, 19.701], [8.494, 2.276, 14.894], [6.214, 7.249, 19.662], [2.094, 1.446, 15.629], [4.439, 0.37, 15.969], [9.779, 0.177, 15.779], [0.796, 4.15, 14.012], [6.98, 0.329, 15.31], [5.787, 2.591, 14.727]]}, "run_times": ["melt and quench of 2 cells with the learned potential PET-MAD, 64 runs (164 atoms): 2,207 to 5,026 s each on 4 vCPUs (AMD EPYC, Intel Xeon).", "r²SCAN relaxation, 128 runs (164 atoms): 118 to 1,129 s each on 16 vCPUs (AMD EPYC, Intel Xeon).", "HSE06 single point, 4 runs (164 atoms): 443 to 894 s each on 16 vCPUs (AMD EPYC, Intel Xeon)."]}